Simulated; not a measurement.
{"reaction": "Ag(nacnac) → Ag + nacnac", "what": "Loss of nacnac from (N,N'-dimethyl-2,4-pentanediiminato)silver as a radical, in the gas", "ligands": {"nacnac": "N,N'-dimethyl-2,4-pentanediiminato"}, "about": "Each species is calculated as one uncharged molecule in vacuum, in its lowest form found, whatever its form in a real solid, liquid or vapour. Molecules are chosen to fill series, and some have never been made.", "series": ["Loss of nacnac from M(nacnac) as a radical, in the gas", "Loss of X from AgX as a radical, in the gas"], "method": {"program": "The DFT code, in Gaussian basis sets, with all electrons and scalar relativity (X2C).", "structures": "Shapes, conformers and spins were searched with the learned potential OrbMol-v2. The lowest few of each spin were then relaxed in PBE0-D3(BJ), which also gave the harmonic vibrations. That used x2c-TZVPPall on C and H, and the energies' basis on other atoms.", "energies": "Single points on those structures, each with a search for lower electronic states, in x2c-TZVPPall (quadruple zeta from K on) with added diffuse functions, and with no counterpoise correction. Open shells are unrestricted, and so is a singlet where that lowers it. Each species has the spin that is lowest in ωB97M-V, which is the main method. ωB97M(2) is a double hybrid. Its second-order term can fail badly for a partly filled d shell, above all in the first row.", "CCSD(T)": "On restricted Hartree–Fock orbitals, in x2c-TZVPPall, plus MP2's change on going to x2c-QZVPPall with added diffuse functions. Hf to Hg instead have cc-pwCVTZ-PP and cc-pwCVQZ-PP, with core potentials. The valence is correlated, with any shells just under it, and the rest is frozen. It isn't extrapolated to a complete basis.", "thermal_terms": "An ideal gas at 1 bar, of rigid rotors with PBE0-D3(BJ)'s unscaled harmonic vibrations. The entropy of modes under about 100 cm⁻¹ is damped by Grimme's formula. Only one conformer counts, so entropies and free energies of floppy molecules are rough. All the methods share these terms, and the spin–orbit shift.", "charges_and_bond_orders": "Intrinsic charges and spin populations come from the DFT code's own form of intrinsic atomic orbitals, and bond orders are Wiberg–Mayer indices in similar orbitals.", "spin_orbit_coupling": "Its shift is that of self-consistent two-component PBE0, in a triple-zeta basis with spin–orbit core potentials on heavy atoms. A light degenerate radical has its first-order lowering instead, and a free F, Cl or Br atom has its hydride's shift plus that lowering (an atom's from the DFT code's built-in PBE atom)."}, "check_against_measurements": "This reaction counts as unchecked, as the check had too few cases like it. On 30 measured transition metals' bond enthalpies (nearly all to F, Cl or methyl, and none of them to Zr or Hf), ωB97M-V is off by a mean of 18 kJ/mol (4.8%), and passes the marks that were set beforehand.", "check_of_the_search": "Of 139 random reactions that were searched again, with 2.5 times the effort and other random starts, 0 of 263 species and 2 of 32 saddles came out over 4 kJ/mol lower. The largest fall in a barrier was 41 kJ/mol (13%). The reaction enthalpies moved by a mean of 0.1 kJ/mol (0.04%). That leaves out 1 whose repeat hadn't ended.", "products_less_reactants": {"enthalpy_at_298_K_kJ_per_mol": {"ωB97M-V": 219.3, "PBE0-D3(BJ)": 199.6, "r²SCAN-D4": 205.5, "ωB97M(2)": 227.2, "CCSD(T)": 222.1}, "agreement": "The 5 values agree on its sign. They span 28 kJ/mol, or 13% of ωB97M-V's.", "its_parts_kJ_per_mol": {"ωB97M-V electronic energy": 224.9, "spin–orbit shift": 0.9, "PBE0-D3(BJ) zero-point energy": -9.8, "heating to 298 K": 3.3}, "PBE0-D3(BJ)_entropy_at_298_K_J_per_mol_K": 155, "ωB97M-V_Gibbs_energy_at_1_bar_kJ_per_mol": {"298 K": 173, "500 K": 141, "700 K": 110}, "D3(BJ)_dispersion's_part_of_PBE0's_value_kJ_per_mol": 13.4}, "the_broken_bond_in_PBE0-D3(BJ)": {"ligand": "nacnac", "binds": "by 2 of its 2 possible donor atoms", "distances_Å": {"Ag–N": [2.121, 2.121]}, "sum_of_those_bonds'_orders": 0.69, "ligand's_intrinsic_charge_e": -0.64, "ligand's_Bader_charge_e": -0.54, "electronic_energy_to_part_the_unrelaxed_fragments_kJ_per_mol": 258, "their_relaxation_afterwards_kJ_per_mol": {"the rest": 0, "the ligand": -54}}, "ceilings_on_the_rate": {"method": "A rough ceiling, as no path was searched: the equilibrium constant, times the rate at which the two products would rejoin if every collision of hard spheres 5 Å across did so, and at most kT/h. A barrier to rejoining, a change of spin or the need to line up makes the real rate lower, perhaps by powers of ten. It's the forward rate alone, in the high-pressure limit, so a small molecule at a reactor's pressure can be far slower, and a surface far faster. The rates aren't checked against measurements, and an error of 10 kJ/mol changes one 8-fold at 300 °C. The methods share their entropies, whose error can be tenfold too, and isn't in the spread.", "200 °C": {"log10_of_the_rate_per_s": {"ωB97M-V": -6.4, "PBE0-D3(BJ)": -4.2, "r²SCAN-D4": -4.9, "ωB97M(2)": -7.3, "CCSD(T)": -6.7}, "spread_across_methods_in_powers_of_ten": 3.0, "in_ωB97M-V": {"set_by": "the products' parting", "ΔH_kJ_per_mol": 220, "log10_of_the_prefactor_of_exp(−ΔH/RT)_per_s": 17.9}}, "300 °C": {"log10_of_the_rate_per_s": {"ωB97M-V": -2.2, "PBE0-D3(BJ)": -0.4, "r²SCAN-D4": -0.9, "ωB97M(2)": -2.9, "CCSD(T)": -2.5}, "spread_across_methods_in_powers_of_ten": 2.5, "in_ωB97M-V": {"set_by": "the products' parting", "ΔH_kJ_per_mol": 220, "log10_of_the_prefactor_of_exp(−ΔH/RT)_per_s": 17.8}}, "400 °C": {"log10_of_the_rate_per_s": {"ωB97M-V": 0.7, "PBE0-D3(BJ)": 2.3, "r²SCAN-D4": 1.8, "ωB97M(2)": 0.1, "CCSD(T)": 0.5}, "spread_across_methods_in_powers_of_ten": 2.1, "in_ωB97M-V": {"set_by": "the products' parting", "ΔH_kJ_per_mol": 220, "log10_of_the_prefactor_of_exp(−ΔH/RT)_per_s": 17.8}}}, "species": [{"species": "Ag(nacnac)", "name": "(N,N'-dimethyl-2,4-pentanediiminato)silver", "formula": "C7H13AgN2", "spin": "singlet", "spins_tried": ["singlet", "triplet"], "starts_relaxed": {"by the learned potential": 30, "by DFT, until clearly higher": 2}, "in_PBE0-D3(BJ)": {"bonds_to_the_centre": [{"ligand": "nacnac", "count": 1, "binds": "by 2 of its 2 possible donor atoms", "distances_Å": {"Ag–N": [2.121, 2.121]}, "sum_of_those_bonds'_orders": 0.69, "ligand's_intrinsic_charge_e": -0.64}], "angles_degrees": {"N–Ag–N": [104]}, "centre's_charge_e": {"intrinsic": 0.65, "Bader": 0.54}, "dipole_moment_D": 0.94, "highest_filled_level_eV": -5.02, "orbital_gap_eV": 3.65, "zero_point_energy_kJ_per_mol": 506.2, "entropy_at_298_K_J_per_mol_K": 454, "strongest_harmonic_infrared_bands_[cm⁻¹,km/mol]": [[1426, 333], [1472, 172], [1536, 790], [1603, 240], [2994, 214]], "atoms_Å": "Ag 0.000 0.000 0.000; C 2.633 -3.412 -0.525; C 1.927 -2.077 -0.553; N 0.837 -1.940 0.180; C 0.370 -3.057 0.967; C 2.536 -1.107 -1.384; C 2.287 0.237 -1.747; C 3.290 0.823 -2.710; N 1.295 1.010 -1.342; C 1.212 2.366 -1.831; H 3.511 -3.409 -1.165; H 2.947 -3.665 0.490; H 1.966 -4.212 -0.858; H 0.117 -3.931 0.352; H -0.531 -2.768 1.504; H 1.104 -3.386 1.713; H 3.421 -1.494 -1.867; H 4.055 0.099 -2.976; H 2.800 1.160 -3.626; H 3.782 1.698 -2.275; H 1.099 2.415 -2.921; H 0.344 2.855 -1.393; H 2.092 2.965 -1.568"}}, {"species": "Ag", "name": "silver atom", "formula": "Ag", "spin": "doublet", "⟨S²⟩_in_ωB97M-V": 0.75, "in_PBE0-D3(BJ)": {"centre's_intrinsic_spin_population": 1.0, "dipole_moment_D": 0.0, "highest_filled_level_eV": -5.29, "orbital_gap_eV": 2.48, "zero_point_energy_kJ_per_mol": 0.0, "entropy_at_298_K_J_per_mol_K": 173, "atoms_Å": "Ag 0.000 0.000 0.000"}}, {"species": "nacnac", "name": "the neutral radical of the N,N'-dimethyl-2,4-pentanediiminato ligand", "formula": "C7H13N2", "smiles": "C[N]C(C)=CC(C)=NC", "spin": "doublet", "⟨S²⟩_in_ωB97M-V": 0.799}], "run_times": ["search over shapes, conformers and spins, with the learned potential OrbMol-v2, 2 runs (22 to 23 atoms): 68 to 84 s each on 4 vCPUs (AMD EPYC, Intel Xeon).", "PBE0-D3(BJ) relaxations and vibrations, in the DFT code, 2 runs (22 to 23 atoms): 94 to 635 s each on 8 vCPUs (AMD EPYC).", "single points in four functionals, with PBE0's charges and bond orders, in the DFT code, 2 runs (22 to 23 atoms): 58 to 359 s each on 8 vCPUs (AMD EPYC).", "PBE0-D3(BJ) relaxations and vibrations, in the DFT code (1 atoms): 11 s on 4 vCPUs (AMD EPYC).", "single points in four functionals, with PBE0's charges and bond orders, in the DFT code (1 atoms): 19 s on 4 vCPUs (AMD EPYC).", "PBE0 single points without and with spin–orbit coupling, in the DFT code, 2 runs (22 to 23 atoms): 23 to 46 s each on 8 vCPUs (AMD EPYC).", "CCSD(T) in a triple-zeta basis, and MP2 in a quadruple-zeta one, in the DFT code (23 atoms): 32 s on one H200.", "PBE0 single points without and with spin–orbit coupling, in the DFT code (1 atoms): 4 s on 4 vCPUs (AMD EPYC).", "CCSD(T) in a triple-zeta basis, and MP2 in a quadruple-zeta one, in the DFT code (1 atoms): 6 s on 4 vCPUs (AMD EPYC).", "CCSD(T) in a triple-zeta basis, and MP2 in a quadruple-zeta one, in the DFT code (22 atoms): 49 s on one H100.", "PBE0-D3(BJ) single points of the two unrelaxed fragments, in the DFT code (22 atoms): 8 s on 8 vCPUs (AMD EPYC)."]}